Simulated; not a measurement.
{"material": "amorphous Si₄₇Al₂₉Li₁₇Ba₇ oxide", "nominal_atomic_percent": {"Al": 11.46, "Ba": 2.77, "Li": 6.72, "O": 60.47, "Si": 18.58}, "how_its_cells_were_made": "The learned potential PET-MAD-S 1.6 cooled 6 melts of about 100 atoms (starting temperature 4000 to 4500 K) at 110 to 120 K/ps, with its pressure corrected to DFT's, to 45% of their starting temperature, and then to 300 K in a few ps. VASP, in r²SCAN+rVV10 without spin, then relaxed each glass's atoms and volume at 0 K. Springs kept the hot anions from pairing. So fast a quench leaves more disorder than a real glass has, and the composition may really crystallise or unmix.", "cell": "Number 5 of 6. One cell's values scatter about the glass's.", "atoms_in_the_cell": {"Al": 12, "Ba": 3, "Li": 6, "O": 60, "Si": 18}, "structure": {"method": "A learned potential's quench, last relaxed in r²SCAN+rVV10 by our DFT code.", "cubic_cell_side_angstrom": 10.831, "positions_angstrom": {"Al": [[0.97, 0.83, 10.23], [9.05, 6.38, 1.97], [1.42, 10.46, 3.85], [4.44, 2.78, 6.1], [6.26, 3.84, 8.01], [2.13, 4.46, 0.84], [4.78, 10.43, 6.03], [3.2, 7.65, 5.32], [9.11, 5.1, 7.69], [8.22, 2.35, 3.97], [5.13, 1.76, 3.58], [10.57, 4.01, 2.6]], "Ba": [[7.16, 9.74, 1.37], [5.13, 8.07, 8.63], [5.7, 3.97, 0.65]], "Li": [[1.32, 5.92, 7.27], [2.21, 2.89, 7.92], [1.37, 1.64, 1.92], [0.78, 6.48, 4.05], [10.17, 4.84, 10.56], [8.18, 7.73, 6.93]], "O": [[8.31, 9.72, 4.14], [2.26, 8.18, 0.63], [8.8, 1.41, 2.62], [10.44, 5.71, 2.78], [4.59, 1.65, 1.85], [3.35, 5.44, 1.56], [8.93, 6.66, 8.46], [6.96, 5.75, 4.92], [5.36, 4.3, 6.38], [1.03, 7.59, 9.16], [1.09, 10.01, 5.5], [4.91, 1.24, 5.32], [7.61, 5.42, 2.37], [2.7, 2.42, 6.22], [6.46, 9.94, 5.92], [7.11, 7.9, 10.2], [7.04, 3.05, 9.47], [4.42, 7.81, 2.11], [10.26, 8.06, 4.83], [10.76, 9.98, 3.06], [5.15, 5.46, 3.19], [9.07, 6.31, 0.22], [3.15, 3.86, 10.36], [9.2, 1.57, 8.65], [0.84, 10.19, 9.37], [6.62, 6.74, 7.22], [10.65, 1.15, 0.68], [5.14, 2.34, 7.76], [4.43, 6.64, 5.95], [4.7, 1.25, 10.11], [1.71, 1.38, 3.83], [10.59, 2.63, 6.64], [9.55, 8.71, 9.88], [0.91, 2.08, 8.99], [6.32, 0.38, 3.46], [8.99, 8.06, 2.42], [6.81, 0.51, 8.87], [3.74, 9.26, 5.39], [3.83, 3.05, 4.11], [8.08, 1.32, 0.2], [1.09, 5.7, 0.12], [9.5, 3.48, 1.25], [10.45, 8.82, 7.38], [2.38, 0.96, 0.45], [1.26, 3.48, 1.94], [4.29, 9.99, 0.78], [2.59, 4.71, 7.9], [4.5, 10.62, 7.8], [10.28, 5.2, 6.29], [2.77, 6.78, 3.82], [3.3, 6.49, 9.74], [9.63, 3.46, 4.2], [7.78, 4.16, 7.24], [10.08, 4.1, 8.81], [1.18, 3.87, 4.7], [5.15, 4.88, 9.01], [6.65, 3.28, 3.59], [7.96, 1.29, 5.29], [1.61, 7.47, 6.14], [2.62, 9.76, 2.78]], "Si": [[5.84, 5.89, 6.13], [0.48, 8.64, 6.0], [7.24, 10.76, 4.78], [1.88, 7.0, 10.41], [3.32, 8.94, 1.63], [6.65, 4.98, 3.56], [3.89, 6.36, 2.73], [10.59, 3.81, 5.53], [9.31, 1.86, 1.18], [2.32, 2.64, 4.66], [7.81, 1.65, 9.45], [3.95, 0.78, 0.64], [8.59, 7.36, 9.9], [5.25, 0.95, 8.61], [3.52, 4.92, 9.15], [9.64, 8.98, 3.6], [10.39, 2.61, 8.27], [0.05, 8.89, 8.96]]}}, "density": {"method": "The volume that VASP's r²SCAN+rVV10 gave after the learned potential's quench.", "known_error": "It was 4% from the measured density (root mean square) in 45 oxide glasses and dense films.", "g_per_cm3": 2.93}, "thermal_conductivity": {"method": "Calculated by the harmonic theory of Allen and Feldman, in r²SCAN+rVV10 without spin, by our plane-wave PAW DFT code. That relaxed the cell's atoms again at its volume, to 0.003 eV/Å, and found its force constants by perturbation theory, at 500 eV and Γ. They were interpolated to 4×4×4 wavevectors, with the long-ranged forces of the Born charges. A mode's diffusivity sums its couplings to the others by the heat flux, and we gave that sum's delta function a Gaussian's standard deviation of 1.4 meV, which is four spacings of the lower half of the modes. The modes have Bose–Einstein statistics, and the structure is frozen at every temperature. Anharmonicity, the long free paths of sound waves, any electrons' heat and a film's interfaces are left out.", "known_error": "It usually reads low, and it failed its check on films. For about 55 bulk oxide glasses at room temperature, it gave a median 0.8 of the measured value, and 0.65 to 1.1 for eight in ten. About a quarter of those were measured as diffusivities, which we multiplied by our own heat capacities. For 19 oxide and nitride films the median was 0.8 too, but that range was 0.5 to 1.6, and it predicted the changes between one laboratory's films no better than assuming none. In–Zn and In–Ga–Zn oxides read 0.45 to 0.75, and no oxide of Hf or Zr could be checked. Other temperatures are nearly unchecked, and the cold values can be much lower still, as Si₃N₄'s was at 100 K.", "at_300_k_w_per_m_k": 0.989, "along_x_y_and_z_at_300_k_w_per_m_k": [0.98, 0.906, 1.08], "by_temperature_w_per_m_k": {"100 K": 0.456, "150 K": 0.661, "200 K": 0.807, "250 K": 0.912, "300 K": 0.989, "400 K": 1.09, "500 K": 1.15, "600 K": 1.19}}, "dielectric_response": {"method": "Perturbation theory in r²SCAN+rVV10 by our DFT code, on a shifted 2×2×2 mesh, with the ions' part from the harmonic modes at Γ. One soft mode can dominate that part in a cell.", "known_error": "These weren't themselves checked against measurements. In 356 oxide cells both constants were a median 2% above those of a method in VASP, whose static constant erred by about 25% against measured oxides. That one was 1.6 to 1.8 times too high for five of nine films with much La or Zr, and only 0.4 to 0.6 of the four highest measured constants, those of Nb₂O₅, SrTa₂O₆, LaLuO₃ and a bismuth borate.", "electronic_dielectric_constant": 2.52, "static_dielectric_constant": 7.08, "mean_born_charges_e": {"Al": 2.69, "Ba": 2.61, "Li": 1.08, "O": -1.71, "Si": 3.12}}, "run_times": ["r²SCAN+rVV10 relaxation, perturbation theory with a field and Allen–Feldman sums in our DFT code (99 atoms): 249 s on 16 vCPUs (AMD EPYC)."]}